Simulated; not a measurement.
{"material": "amorphous SiO₂/largely crystalline HfO₂ with an oxide layer of 75% Gd and 25% Lu", "family": "dipole layers between amorphous silica and largely crystalline hafnia", "design": {"dopant": "Gd", "codopant": "Lu", "share": 25}, "added_cations_1e14_per_cm2": {"Gd": 5.44, "Lu": 1.81}, "method": "Learned potentials made this structure. NEP89 quenched the two films, and PET-MAD relaxed them, and then, with every mass set to 25 u, melted the middle of the stack at 5000 K, held it at 3200 K for 4.5 ps, cooled it to 1400 K in 9 ps and then to 100 K, and relaxed it. r²SCAN in VASP at 420 eV (PAW, Γ point, dipole correction) then relaxed it for up to 12 steps, towards 0.12 eV/Å. Atoms tagged 0 stayed where the potentials put them, and those tagged 2 moved as one body. A threshold shift is the vacuum step of a blank, which is the same stack with a layer of HfO₂, less this stack's. The learned potential is poor for open 4f shells, so it melted Y in place of Gd, and only the DFT relaxation tells the two apart. There Gd is trivalent, with its 4f electrons held in the core, so their levels are left out of the gap. Our DFT code has no PAW file of Eu, Gd or Yb with 4f in the core, so VASP calculated these cells. The undoped ones are our DFT code's.", "check_against_measurements": "This method missed its check: for six elements, differences between mean shifts were 0.32 V off, where 0.25 was allowed and predicting no change gives 0.44. That supports a large change's direction, and not its size. The other quantities are unchecked. Measured with Gd alone, in other stacks: about −0.35 V from a cap of unknown dose, though +0.11 V without the gate's silicon overlayer (Caraveo-Frescas et al., Applied Physics Letters, 2012). No measured shift was compared for Lu.", "limits": "There is no silicon channel, gate metal or fixed charge, and the layer was put at the interface by hand. The potentials have no explicit long-range electrostatics. PET-MAD's energies favour large dipoles more than r²SCAN's do, so it probably exaggerates differences between layers. The slab's free faces can set its gap. The melt's height is fixed by an assumed volume for each oxide, which the added thickness mostly repeats.", "note": "This is one small glass. Its step scatters from glass to glass by 0.6 to 1.2 V, depending on the layer, so only the mean of many is a prediction. A state's shares are of its weight inside VASP's PAW spheres, and another division would give other shares.", "zero_of_the_shifts": "The blank only adds HfO₂ to HfO₂, which should shift nothing, yet its vacuum step lies 0.26 ± 0.05 V from that of the stack with no layer, for an unknown cause. So the zero of these shifts is unsure by about that much, and those from the blank were mostly more negative than the measured ones.", "threshold_shift_of_all_cells_V": {"mean": -0.464, "standard_error": 0.085, "cells": 128, "mean_from_the_stack_with_no_layer": -0.2}, "r2SCAN": {"vacuum_step_hafnia_less_silica_eV": 0.249, "slab_gap_eV": 3.84, "highest_filled_state_shares": {"Si": 0.0, "O": 0.95, "Hf": 0.05, "Gd": 0.0, "Lu": 0.0}, "lowest_empty_state_shares": {"Si": 0.26, "O": 0.42, "Hf": 0.04, "Gd": 0.24, "Lu": 0.04}, "threshold_shift_V": -1.516, "largest_force_left_eV_per_angstrom": 0.576, "dopants": {"Gd": {"effective_coordination_number": 5.14, "oxygen_bond_angstrom": 2.291, "share_of_its_oxygens_on_Si": 0.52, "share_of_its_oxygens_on_Hf": 0.55}, "Lu": {"effective_coordination_number": 4.66, "oxygen_bond_angstrom": 2.135, "share_of_its_oxygens_on_Si": 0.7, "share_of_its_oxygens_on_Hf": 0.2}}, "Si_O_Si_bridges": 39, "oxygens_on_one_Si": 18, "O_O_bonds": 0}, "structure_from_the_learned_potentials": {"cell_angstrom": [10.5, 10.5, 29.0], "elements": "Si O Si O O O O O O Si O O Si O O O Si O O O Si O O O Si O O O O O Si O Si Si Si Si Si Si O O O O O Si Si O O O Si O O Si O Si Si O O Si O Si O O O O Si O O O O O Si O O O O Hf O O O O Hf O O Hf O Hf Hf O O O O O Hf O Hf O Hf O Hf Hf Hf O Hf O Hf O Hf O Hf O O Hf O O Hf O Hf O O O O O O Hf Hf Hf Hf O O O O Hf O O O O O O O O O Hf O O Gd Gd Lu O Lu O O O O Gd O O O O O Gd Gd O Gd O", "tags": "11010110011110111000000011111010111100011100100100101001100110111001000112222112122212121111211211121212221122211211221112111221122222221111221211111111111111111111", "positions_angstrom": [[5.256, 5.261, 10.29], [2.578, 9.748, 12.643], [9.562, 9.841, 6.368], [2.66, 7.152, 12.614], [8.583, 8.67, 5.76], [10.064, 9.853, 11.715], [2.409, 3.87, 12.148], [3.155, 3.699, 7.923], [9.185, 4.072, 5.663], [4.291, 3.348, 18.222], [3.932, 0.175, 9.734], [8.356, 3.773, 10.375], [7.702, 7.283, 9.455], [2.905, 9.26, 7.655], [2.708, 8.457, 10.287], [4.486, 1.134, 12.934], [2.698, 9.768, 9.274], [1.441, 1.63, 7.358], [7.373, 2.01, 5.842], [2.531, 6.176, 7.373], [7.741, 3.559, 6.294], [5.068, 5.57, 7.652], [2.299, 7.861, 5.432], [6.284, 1.317, 8.114], [1.218, 3.375, 11.238], [1.442, 3.031, 9.666], [7.953, 8.347, 10.73], [4.253, 1.724, 17.83], [9.336, 1.301, 10.245], [8.574, 0.166, 7.384], [8.519, 9.366, 11.968], [7.752, 3.458, 7.95], [3.256, 8.446, 11.829], [6.656, 2.714, 8.956], [3.175, 0.442, 13.692], [8.308, 2.285, 11.06], [7.122, 0.737, 6.857], [2.515, 6.272, 5.755], [0.587, 4.054, 7.378], [0.101, 4.608, 11.225], [7.312, 10.36, 12.175], [3.748, 5.602, 9.767], [2.121, 0.061, 5.454], [1.067, 1.28, 5.79], [8.263, 7.856, 14.943], [4.037, 5.784, 5.278], [10.129, 0.573, 5.455], [1.231, 10.499, 9.704], [3.575, 5.255, 8.207], [0.416, 9.106, 6.879], [8.933, 6.212, 9.534], [7.108, 8.424, 6.458], [5.648, 3.856, 9.551], [5.492, 5.781, 6.092], [1.964, 9.177, 6.329], [5.175, 5.354, 11.895], [8.275, 2.416, 12.622], [1.657, 3.068, 8.095], [7.347, 8.009, 8.018], [9.108, 5.141, 10.831], [6.358, 6.482, 9.993], [6.373, 9.893, 6.299], [2.893, 3.663, 19.05], [4.416, 4.282, 16.955], [0.211, 0.616, 10.809], [0.985, 2.749, 5.08], [1.237, 5.369, 5.207], [6.845, 1.852, 10.392], [6.233, 7.219, 5.826], [6.572, 4.59, 5.766], [0.334, 4.105, 5.778], [8.396, 5.854, 12.068], [7.893, 8.932, 16.093], [2.378, 8.16, 22.099], [0.616, 3.227, 23.914], [4.127, 7.047, 22.386], [5.873, 5.64, 21.9], [7.64, 1.413, 20.29], [5.524, 9.24, 19.654], [7.632, 0.42, 23.851], [6.713, 8.466, 18.322], [4.123, 3.231, 23.912], [0.622, 0.418, 23.857], [4.121, 1.796, 22.388], [1.384, 5.727, 14.7], [0.627, 7.044, 22.392], [9.455, 6.16, 19.694], [7.619, 3.23, 23.91], [0.45, 4.638, 19.431], [2.007, 1.404, 14.237], [1.444, 8.329, 15.793], [4.191, 6.25, 20.04], [9.37, 4.379, 23.487], [9.696, 6.746, 17.85], [6.057, 5.465, 19.729], [2.366, 0.383, 21.902], [9.344, 0.246, 19.758], [8.344, 4.439, 19.22], [9.779, 3.232, 18.625], [2.369, 4.379, 23.488], [0.925, 10.046, 17.009], [5.871, 2.911, 22.092], [0.423, 5.934, 16.53], [4.12, 5.67, 23.854], [0.617, 1.793, 22.385], [4.134, 8.479, 23.914], [3.24, 7.822, 16.616], [0.761, 6.941, 20.305], [5.872, 4.38, 23.482], [7.627, 8.479, 23.912], [5.878, 8.163, 22.091], [4.739, 0.11, 16.609], [0.267, 1.937, 20.056], [9.37, 5.639, 21.907], [2.26, 5.599, 19.693], [5.12, 8.622, 16.914], [9.38, 9.632, 23.483], [9.381, 8.161, 22.099], [7.563, 6.857, 20.238], [4.125, 1.483, 20.349], [10.408, 4.007, 16.788], [0.632, 8.476, 23.92], [5.588, 3.599, 19.193], [5.83, 0.681, 19.779], [8.046, 0.577, 16.366], [7.623, 1.795, 22.381], [5.88, 9.629, 23.482], [6.534, 0.17, 17.83], [3.722, 10.072, 14.97], [5.875, 0.387, 21.9], [7.618, 5.672, 23.859], [7.627, 7.046, 22.387], [4.124, 0.42, 23.856], [2.368, 2.907, 22.102], [9.376, 0.386, 21.896], [2.364, 5.635, 21.904], [8.391, 2.263, 15.38], [9.018, 1.386, 18.022], [6.281, 6.445, 17.976], [6.983, 6.913, 14.635], [0.621, 5.668, 23.864], [2.379, 9.629, 23.488], [9.987, 0.112, 15.685], [9.37, 2.914, 22.094], [6.573, 2.424, 13.986], [0.246, 2.176, 15.285], [5.375, 0.201, 11.252], [4.887, 8.596, 11.884], [5.691, 5.59, 15.952], [4.029, 6.648, 15.246], [0.768, 1.848, 11.744], [9.614, 6.984, 15.192], [6.191, 0.826, 15.402], [0.811, 7.601, 13.799], [1.291, 1.5, 17.148], [8.67, 8.447, 13.363], [5.445, 4.234, 14.341], [2.908, 9.77, 17.537], [8.409, 9.188, 19.086], [6.598, 6.944, 12.446], [3.422, 5.141, 13.515], [0.576, 10.025, 18.938], [2.254, 1.256, 19.256], [2.175, 6.434, 17.722]]}, "structure_after_r2SCAN": {"cell_angstrom": [10.5, 10.5, 29.0], "elements": "Si O Si O O O O O O Si O O Si O O O Si O O O Si O O O Si O O O O O Si O Si Si Si Si Si Si O O O O O Si Si O O O Si O O Si O Si Si O O Si O Si O O O O Si O O O O O Si O O O O Hf O O O O Hf O O Hf O Hf Hf O O O O O Hf O Hf O Hf O Hf Hf Hf O Hf O Hf O Hf O Hf O O Hf O O Hf O Hf O O O O O O Hf Hf Hf Hf O O O O Hf O O O O O O O O O Hf O O Gd Gd Lu O Lu O O O O Gd O O O O O Gd Gd O Gd O", "tags": "11010110011110111000000011111010111100011100100100101001100110111001000112222112122212121111211211121212221122211211221112111221122222221111221211111111111111111111", "positions_angstrom": [[5.364, 5.17, 10.218], [2.881, 9.268, 12.524], [9.562, 9.841, 6.368], [3.181, 6.742, 12.328], [8.583, 8.67, 5.76], [10.232, 9.73, 11.628], [2.574, 3.598, 12.16], [3.155, 3.699, 7.923], [9.185, 4.072, 5.663], [4.846, 2.97, 17.712], [4.178, -0.008, 9.676], [8.756, 3.714, 10.141], [7.78, 7.234, 9.426], [2.905, 9.26, 7.655], [2.922, 8.252, 10.11], [4.775, 0.702, 12.736], [2.884, 9.664, 9.262], [1.441, 1.63, 7.358], [7.373, 2.01, 5.842], [2.531, 6.176, 7.373], [7.741, 3.559, 6.294], [5.068, 5.57, 7.652], [2.299, 7.861, 5.432], [6.284, 1.317, 8.114], [1.341, 3.297, 11.24], [1.458, 2.944, 9.665], [8.013, 8.332, 10.666], [4.742, 1.41, 17.197], [9.613, 1.188, 10.049], [8.574, 0.166, 7.384], [8.692, 9.248, 11.927], [7.752, 3.458, 7.95], [3.62, 8.093, 11.581], [6.712, 2.668, 8.946], [3.659, -0.178, 13.588], [8.662, 2.254, 10.847], [7.122, 0.737, 6.857], [2.515, 6.272, 5.755], [0.587, 4.054, 7.378], [0.34, 4.644, 11.221], [7.606, 10.387, 12.159], [3.83, 5.537, 9.77], [2.121, 0.061, 5.454], [1.067, 1.28, 5.79], [8.802, 7.469, 14.776], [4.037, 5.784, 5.278], [10.129, 0.573, 5.455], [1.494, 10.427, 9.765], [3.575, 5.255, 8.207], [0.416, 9.106, 6.879], [9.082, 6.233, 9.458], [7.108, 8.424, 6.458], [5.658, 3.74, 9.501], [5.492, 5.781, 6.092], [1.964, 9.177, 6.329], [5.428, 5.1, 11.811], [8.818, 2.405, 12.402], [1.657, 3.068, 8.095], [7.347, 8.009, 8.018], [9.329, 5.119, 10.721], [6.476, 6.352, 9.89], [6.373, 9.893, 6.299], [3.645, 3.183, 18.808], [4.665, 3.989, 16.496], [0.399, 0.509, 10.792], [0.985, 2.749, 5.08], [1.237, 5.369, 5.207], [7.12, 1.855, 10.343], [6.233, 7.219, 5.826], [6.572, 4.59, 5.766], [0.334, 4.105, 5.778], [8.507, 5.736, 11.93], [8.479, 8.476, 16.009], [3.147, 7.551, 21.702], [1.384, 2.618, 23.517], [4.896, 6.437, 21.989], [6.642, 5.031, 21.503], [8.383, 0.897, 19.945], [6.167, 8.566, 19.233], [8.4, -0.189, 23.454], [7.39, 7.913, 17.874], [4.892, 2.622, 23.516], [1.391, -0.191, 23.46], [4.89, 1.186, 21.991], [2.023, 5.528, 14.521], [1.396, 6.435, 21.996], [10.165, 5.446, 19.296], [8.388, 2.62, 23.513], [1.319, 4.251, 18.506], [2.509, 0.624, 14.392], [2.03, 8.157, 15.394], [4.933, 5.773, 19.697], [10.139, 3.77, 23.09], [10.208, 6.342, 17.541], [6.74, 4.952, 19.362], [3.135, -0.226, 21.506], [10.05, -0.232, 19.372], [9.272, 3.737, 18.769], [10.741, 2.614, 17.984], [3.138, 3.769, 23.091], [1.551, 9.912, 16.45], [6.64, 2.302, 21.696], [1.013, 5.551, 16.304], [4.889, 5.061, 23.457], [1.386, 1.184, 21.988], [4.902, 7.87, 23.517], [3.842, 7.553, 16.107], [1.472, 6.302, 19.937], [6.641, 3.771, 23.085], [8.396, 7.87, 23.515], [6.647, 7.554, 21.694], [5.384, -0.307, 16.288], [1.029, 1.428, 19.645], [10.139, 5.03, 21.51], [3.013, 5.172, 19.242], [5.686, 8.187, 16.654], [10.149, 9.022, 23.086], [10.15, 7.552, 21.702], [8.323, 6.195, 19.864], [4.993, 0.894, 19.882], [10.894, 3.662, 16.102], [1.401, 7.867, 23.523], [6.283, 3.26, 18.45], [6.661, -0.054, 19.482], [8.617, 0.155, 16.063], [8.392, 1.186, 21.984], [6.649, 9.019, 23.086], [7.072, -0.24, 17.468], [4.47, 9.317, 14.623], [6.644, -0.222, 21.503], [8.387, 5.063, 23.463], [8.396, 6.437, 21.99], [4.893, -0.189, 23.459], [3.137, 2.298, 21.705], [10.145, -0.223, 21.499], [3.132, 5.026, 21.507], [8.865, 1.862, 15.074], [9.598, 0.887, 17.664], [6.963, 5.935, 17.627], [7.573, 6.445, 14.6], [1.39, 5.059, 23.468], [3.148, 9.02, 23.091], [10.463, -0.229, 15.228], [10.138, 2.304, 21.697], [7.091, 1.983, 13.689], [0.583, 1.921, 14.643], [5.716, -0.046, 11.057], [5.226, 8.389, 11.576], [6.254, 5.108, 15.739], [4.78, 6.346, 14.823], [0.886, 1.746, 11.801], [10.209, 6.682, 14.872], [6.812, 0.274, 15.019], [1.358, 7.328, 13.496], [1.609, 1.41, 16.861], [8.805, 8.262, 13.25], [6.004, 3.812, 14.104], [3.507, 9.585, 17.089], [8.835, 8.85, 18.907], [6.714, 6.738, 12.557], [3.89, 4.712, 13.482], [1.14, 9.55, 18.311], [3.044, 0.751, 18.867], [2.855, 6.19, 17.314]]}, "run_times": ["melt and quench of 2 cells with the learned potential PET-MAD, 64 runs (164 atoms): 1,991 to 5,593 s each on 4 vCPUs (AMD EPYC, Intel Xeon).", "r²SCAN relaxation in VASP, 128 runs (164 atoms): 2,190 to 6,919 s each on 16 vCPUs (AMD EPYC, Intel Xeon).", "a step, with no result as it stopped with an error, 8 runs: 3,705 to 4,633 s each on 16 vCPUs (AMD EPYC, Intel Xeon)."]}